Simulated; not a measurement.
{"formula": "Ca3U2PuN6", "space_group": "C2/m", "property": "plasma frequency and Fermi velocity", "method": {"name": "r²SCAN", "program": "The DFT code and BoltzTraP2 26.3.1", "known_error": "In our tests on 28 metals, its plasma frequencies missed the measured ones by 13% in the median and were mostly too high, most of all in the magnets Fe and FeSn, at 1.7 and 2.6 times the measured."}, "notes": ["BoltzTraP2 interpolated the bands from 321 irreducible k-points. The sums over the Fermi surface are at 300 K, without spin–orbit coupling. The plasma frequency is Drude's, unscreened. All electrons are taken to have one mean free path λ, which isn't calculated. Correlations that make electrons heavier are left out.", "In reality an actinide's 5f bands are much changed by spin–orbit coupling and by correlation, which are left out, so these figures are only a rough guide wherever those bands reach the Fermi level.", "These are the figures of the magnetic order that is given, and can change much with that order.", "The remaining notes are on the crystal's structure and ground state.", "A partly filled 5f shell has several states in r²SCAN, and a calculation can end in one that is up to 0.1 eV per atom above the lowest, with another gap and another ranking of the magnetic orders. In our tests, r²SCAN's volumes for metals with moments on uranium, plutonium or americium ran from 6% too small to 15% too large. In our tests against measurement, r²SCAN bound U₂N₃ too strongly, by 0.12 to 0.15 eV per atom, though it had UN's formation energy right.", "The ground state's moments on uranium and plutonium are the spins alone, without the orbital moments that spin–orbit coupling brings. The real moments on uranium and plutonium, and their order, may be quite different, and in many such metals they vanish.", "r²SCAN can give a metal moments that are too large, or that the real one lacks, and can choose the wrong order."], "caution": "The crystal's structure or ground state is in some doubt; see the notes after the results.", "values": {"plasma_frequency_eV": 1.24, "rms_fermi_velocity_1e5_m_per_s": 1.55, "resistivity_times_mean_free_path_1e-16_ohm_m2": 57.9, "lowest_plasma_frequency_eV": 1.02, "highest_plasma_frequency_eV": 1.35, "resistivity_times_mean_free_path_along_best_axis_1e-16_ohm_m2": 40.5, "resistivity_times_mean_free_path_along_worst_axis_1e-16_ohm_m2": 92.6, "spin_polarisation_of_current_percent": 99}, "structure": {"cell": {"a": 15.158, "b": 3.524, "c": 7.025, "beta": 102.64}, "sites": [["Ca", "2a", 0, 0, 0], ["Ca", "4i", 0.3337, 0, 0.6656], ["U", "4i", 0.3342, 0, 0.1694], ["Pu", "2c", 0, 0, 0.5], ["N", "4i", 0.164, 0, 0.6078], ["N", "4i", 0.1769, 0, 0.0652], ["N", "4i", 0.4864, 0, 0.2512]], "relaxed_in": "r²SCAN", "starting_structure": "a calculated one from the Alexandria database"}, "ground_state": {"method": "r²SCAN", "program": "dft", "energy_above_hull_meV_per_atom": 44, "magnetic_order": "ferromagnetic"}, "notes_on_the_results": {"notes": ["The plasma frequency is 1.35 eV along b, 1.33 at 10° from the normal to the ab plane and 1.02 at 10° from a, with a root mean square of 1.24.", "The resistivity times λ is 40.5 × 10⁻¹⁶ Ω m² along b, 61.3 at 21° from the normal to the ab plane and 92.6 along [10−1], with a harmonic mean of 57.9.", "The mean plasma frequency is 1.24 eV for the majority spin and 0.09 eV for the minority spin, which add in squares. In these sums the two spins have 0.37 and 0.00 states per eV and atom. With one relaxation time, the current's spin polarisation is 99%, in favour of the majority spin.", "The remaining notes are on the crystal's structure and ground state.", "DFT can miss strong correlation in the 5f bands of uranium and plutonium, so the real states at the Fermi level may be quite different.", "Spin–orbit coupling takes the ground state's density of states at the Fermi level from 0.36 to 0.49 per eV per atom."]}, "run_times": {"this_property": ["r²SCAN single point with band energies, 3 runs (12 atoms, 576 k-points, spin-polarised): from 2.1 min (bands at 128 k-points) to 3.9 min (bands at 320 k-points) on 16 vCPUs (Intel Xeon), summing to 9.0 min.", "BoltzTraP2, band interpolation and Boltzmann transport, 2 runs (12 atoms, 10 bands): 3 s (128 irreducible k-points) and 4 s (321 irreducible k-points) on 4 vCPUs (Intel Xeon).", "Together these used 2.4 vCPU-hours."]}}